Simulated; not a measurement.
{"series": "Slip in L1₀ FeNi", "what_changes": "the fault or slip", "about": "These values are gathered from the members' own records, and the series may have further members that aren't given here. A pair of members is compared in the methods that have both. The methods disagree on it if two put it in opposite orders, each by more than any stated margin, and it's otherwise too close to tell if one is within that margin. Signs are counted likewise. A percentage is null where the mean size is within the margin. Agreement between methods doesn't show that they're right.", "quantities": [{"quantity": "the highest energy on the straight path, in mJ/m²", "methods_and_checks": ["The energy of slip hasn't been checked against measurements."], "members": [{"member": "slip by 1/2[1 -1 0] on (1 1 1)"}, {"member": "slip by 1/2[1 0 -1] on (1 1 1)"}, {"member": "slip by 1/6[1 1 -2] on (1 1 1)"}]}, {"quantity": "the highest energy on the path that relaxes sideways, in mJ/m²", "methods_and_checks": ["The energy of slip hasn't been checked against measurements."], "members": [{"member": "slip by 1/2[1 -1 0] on (1 1 1)"}, {"member": "slip by 1/2[1 0 -1] on (1 1 1)"}]}]}